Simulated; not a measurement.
{"formula": "C6H10N4", "space_group": "P2_1/c", "property": "refractive index and optical absorption", "method": {"name": "r²SCAN+rVV10 by independent particles, moved to HSE06's gap, without excitons, local fields, phonons or spin–orbit coupling", "program": "dft", "known_error": "In our tests on three crystals of molecules or rare-gas atoms the refractive index was 6 to 9% too high, partly because their relaxed cells are denser than the measured ones."}, "notes": ["Local fields, which are strong in a molecule or a molecular ion, would lower the index most along its bonds, and can halve the birefringence.", "The onsets rest on HSE06's gap, which is too narrow in such crystals, and leave out excitons, which lower a real edge and so take back much of that error, or reverse it. In our two tests, that gap lay 0.3 and 0.4 eV above the measured edge of absorption.", "Coordinates of k are in the reciprocal axes of the conventional cell.", "The remaining notes are on the crystal's structure and ground state.", "In a crystal of molecules, the gap in r²SCAN+rVV10 was typically 35 to 45% narrower than by G₀W₀ in our tests."], "caution": "The crystal's structure or ground state is in some doubt; see the notes after the results.", "values": {"refractive_index_at_long_wavelengths": 1.74, "electronic_permittivity": 3.02, "refractive_index_at_589_nm": 1.78, "refractive_index_at_589_nm_by_polarisation": {"along b": 1.65, "at 44° from c": 1.71, "at 14° from a": 1.95}, "birefringence_at_long_wavelengths": 0.255, "birefringence_at_589_nm": 0.308, "abbe_number": 23, "onset_of_direct_absorption_at_1_per_μm_eV": 3.88, "onset_above_band_gap_eV": 0.09, "onset_of_direct_absorption_at_10_per_μm_eV": 4.11, "direct_absorption_at_589_nm_per_μm": 0, "efficiency_of_an_ideal_solar_cell_0.5_μm_thick_by_direct_absorption_percent": 0.1}, "structure": {"cell": {"a": 5.11, "b": 9.966, "c": 7.094, "beta": 120.44}, "sites": [["C", "4e", 0.0603, 0.0392, 0.1013], ["C", "4e", 0.0943, 0.151, 0.3824], ["C", "4e", 0.3977, 0.1688, 0.3858], ["H", "4e", 0.0108, 0.7468, 0.1197], ["H", "4e", 0.1256, 0.0953, 0.5258], ["H", "4e", 0.4321, 0.228, 0.8494], ["H", "4e", 0.4055, 0.6404, 0.9576], ["H", "4e", 0.5064, 0.0665, 0.1587], ["N", "4e", 0.107, 0.5746, 0.3181], ["N", "4e", 0.3541, 0.0769, 0.2117]], "relaxed_in": "r²SCAN+rVV10", "starting_structure": "a measured one from the Crystallography Open Database"}, "ground_state": {"method": "r²SCAN+rVV10", "program": "dft", "energy_above_hull_meV_per_atom": 173, "magnetic_order": "none"}, "notes_on_the_results": {"notes": ["Every transition is moved up by 0.97 eV, which makes the least direct gap 3.88 eV, as in HSE06. The band gap in HSE06 is 3.80 eV, and without phonons nothing is absorbed between the two.", "The transition across r²SCAN+rVV10's least direct gap, at a point near k = (0, 0, 0.07), is weak: its Kane energy 2|p|²/m is 0.24 eV, as a mean over polarisations. The first transition at that point whose mean Kane energy is 1 eV or more lies 0.09 eV higher.", "Some polarisation reaches 1 per μm at 3.88 eV, and at 4.10 eV all of them do, a spread of 0.22 eV. The first polarisation lies at 13° from a and the last at 48° from c, 85° apart.", "Up to 11 eV, the mean ε₂, smoothed by 0.1 eV, has peaks of 2.6 at 4.4 eV and 2.5 at 7.4 eV.", "The remaining notes are on the crystal's structure and ground state.", "Its volume ends 6% smaller than in the measured structure from which it began. The calculation leaves out thermal and zero-point expansion.", "Another structure of this formula, a measured one (COD 4039025) in space group P2_1/c too, made of separate C₆H₁₀N₄ molecules whose atoms are bonded differently, lies 68 meV per atom below the crystal."]}, "run_times": {"this_property": ["HSE06 single point with band energies (40 atoms, 40 k-points, bands at 6 k-points): 24 s on 16 vCPUs (AMD EPYC).", "r²SCAN+rVV10 single point with independent-particle optics (40 atoms, 48 k-points, 139 bands, k·p interpolation between the k-points): 22 s on 16 vCPUs (AMD EPYC).", "r²SCAN+rVV10 single point with independent-particle optics (40 atoms, 48 k-points, 1 k-point for the optics, 53 empty bands): 14 s on 16 vCPUs (AMD EPYC).", "Together these used 16 vCPU-minutes."]}}